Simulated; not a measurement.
{"formula": "Hf2CuGe4", "space_group": "Cmcm", "property": "Seebeck coefficient against doping and temperature", "of": {"carriers": "holes"}, "method": {"name": "Boltzmann equation at a constant relaxation time, on HSE06's bands with spin–orbit coupling, as our own script fitted them to its levels and r²SCAN's", "program": "The DFT code and BoltzTraP2 26.3.1", "known_error": "In our tests on five undoped semimetals at 300 K, it had the wrong sign in two, and missed the measured coefficients by 8 to 79 μV/K, while it gave another, Fe₂VAl, a false gap of about 1 eV. In later tests with the DFT code on ScAs and WSi₂, whose bands overlap by over 1 eV, it had the right signs, and missed their small coefficients by up to 7 μV/K. Our only test on a doped crystal whose bands overlap by over 0.1 eV in r²SCAN was Cu₃SbSe₄, which is really a semiconductor, and there it missed measured coefficients by up to 370 μV/K."}, "notes": ["Each mass is that of one parabolic band with as many holes and the same conductivity or Seebeck coefficient. Those are of the holes alone, and count the undoped crystal's own among them.", "The values without an axis are for grains of all orientations side by side.", "While one sign of carrier conducts, the coefficient depends on how the relaxation time changes with energy, and not on its length. The second set of values has scattering in proportion to the density of states, which in doped crystals missed measurements by more, nearly always falling short, and sometimes had the wrong sign. Among undoped semimetals it had the measured sign in CoSi, NbP, NbAs, TaAs and ScAs, but on r²SCAN's bands not in Fe₂VAl.", "Doping only moves the Fermi level in the static crystal's bands, which is crude at 10²¹ per cm³. Phonon drag and polarons are left out, and whether the crystal can be so doped or so heated isn't calculated."], "caution": "Some of these results are doubtful; see the notes after them.", "values": {"seebeck_coefficient_microvolt_per_K": null}, "structure": {"cell": {"a": 3.775, "b": 33.228, "c": 3.754}, "sites": [["Hf", "4c", 0, 0.0479, 0.25], ["Hf", "4c", 0, 0.3222, 0.25], ["Cu", "4c", 0, 0.7499, 0.25], ["Ge", "4c", 0, 0.2024, 0.25], ["Ge", "4c", 0, 0.473, 0.25], ["Ge", "4c", 0, 0.6132, 0.25], ["Ge", "4c", 0, 0.8865, 0.25]], "relaxed_in": "r²SCAN", "starting_structure": "a measured one from the Crystallography Open Database"}, "ground_state": {"method": "r²SCAN", "program": "dft", "energy_above_hull_meV_per_atom": 0, "magnetic_order": "none"}, "notes_on_the_results": {"notes": ["The interpolation misses further points by about 16 meV, which is more than our check allows. So the figures are only a guide, and aren't counted as this crystal's values.", "The bands are r²SCAN's, corrected by a fit to HSE06's own levels at 51 k-points. Near the edges the fit misses a point that is left out of it by about 8 meV, on average.", "The bands have an overlap of 3.43 eV, against an overlap of 2.53 eV in r²SCAN with spin–orbit coupling. A narrow gap or an overlap can change much with the method, and these results with it.", "Within 0.3 eV of their top, the valence bands have maxima at a point near k = (0.1, 1, 0) (2 valleys). Here k is in the reciprocal axes of the conventional cell. Valleys with a barrier of under 15 meV between them count as one.", "BoltzTraP2 interpolated the bands from 762 k-points that symmetry leaves distinct, and misses further points in and around the overlap by about 16 meV.", "If the real crystal has a gap, even HSE06 may leave it too narrow or closed, since the structure was relaxed without one, which can move the bonds that set it.", "The undoped crystal's own electrons and holes change the coefficient by 10 μV/K or more up to 10²¹ per cm³ at 300 K, up to 10²¹ at 600 K and up to 10²¹ at 900 K, and the second set's often at heavier doping and lower temperature too. Those values hang on the overlap, and on giving electrons and holes the same relaxation time.", "The undoped values hang on the overlap, and the coefficient above all on the assumption that electrons and holes have the same relaxation time. At 300, 600 and 900 K the two sets disagree even in its sign, so the bands alone don't settle it.", "The highest power factor is sought among the dopings of 10¹⁷ to 10²¹ per cm³ that give the coefficient the carriers' own sign, and leave the Fermi level within 0.5 eV of the overlap. At 300, 600 and 900 K it is still rising at one of those limits. At 300, 600 and 900 K its coefficient is under 100 μV/K in size, so the carriers' own conduction of heat would leave a poor thermoelectric."]}, "run_times": {"this_property": ["r²SCAN+SOC single point with band energies, 21 runs (14 atoms, 216 k-points): from 49 s (bands at 36 k-points) to 88 s (bands at 50 k-points) on 16 vCPUs, summing to 22 min.", "Gaussian-process model of a hybrid's correction to the bands, 4 runs: 1 to 2 s each on 4 vCPUs (Intel Xeon), summing to 6 s.", "HSE06+SOC single point with band energies, 7 runs (14 atoms, 25 k-points, bands at 6 k-points, light settings): 55 s to 2.7 min each on 32 vCPUs, summing to 11 min.", "BoltzTraP2, band interpolation and Boltzmann transport (14 atoms, 29 bands, 762 irreducible k-points): 31 s on 4 vCPUs (Intel Xeon).", "BoltzTraP2, band interpolation and search for valleys (14 atoms, 29 bands, 762 irreducible k-points): 18 s on 4 vCPUs (Intel Xeon).", "Together these used 12 vCPU-hours."]}}